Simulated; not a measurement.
{"series": "Guests in place of Co at the coincidence interface of Si-terminated CoSi2(111) with two sheets of graphene", "what_changes": "the guest", "about": "These values are gathered from the members' own records, and the series may have further members that aren't given here. A pair of members is compared in the methods that have both. The methods disagree on it if two put it in opposite orders, each by more than any stated margin, and it's otherwise too close to tell if one is within that margin. Signs are counted likewise. A percentage is null where the mean size is within the margin. Agreement between methods doesn't show that they're right.", "quantities": [{"quantity": "segregation energy, in eV: the guest's lowest form at the interface less its lowest in the bulk, so negative where it's bound", "methods_and_checks": [{"for": ["Mg in place of Co", "Al in place of Co", "Si in place of Co", "P in place of Co", "Mn in place of Co", "Mo in place of Co", "Ru in place of Co", "W in place of Co"], "about": "r²SCAN+rVV10 relaxations, from a learned potential's search, with the other methods as single points on those structures, scaled to their own lattices. They're at 0 K, with one guest in a small periodic cell. A guest is kept to its named sort of site, in the bulk too, though it may prefer another. In our tests on 6 cases at interfaces, twice the area moved the lowest segregation energy by 0.04 eV on average (8% of the mean size, and at most 0.11 eV), and the change in the work of separation by 0.07 eV on average (8% of the mean size, and at most 0.18 eV). Harder searches on other potentials found a form over 0.05 eV lower, in the bulk or at the interface, in none of 20 random cases, and on the faces in 4 of 20. None of those tests had a compound wire or SiO2. Too few measurements could be compared to pass or fail our segregation energies at interfaces. Against the only one, a loosely measured enthalpy at Al's interface with Al₂O₃, r²SCAN bound the guest too weakly, by 57% of the measured size."}, {"for": ["S in place of Co", "Cl in place of Co", "Ti in place of Co", "Sn in place of Co", "Ta in place of Co"], "about": "r²SCAN+rVV10 relaxations, from a learned potential's search, with the other methods as single points on those structures, scaled to their own lattices. They're at 0 K, with one guest in a small periodic cell. A guest is kept to its named sort of site, in the bulk too, though it may prefer another. In our tests on 6 cases at interfaces, twice the area moved the lowest segregation energy by 0.04 eV on average (8% of the mean size, and at most 0.11 eV), and the change in the work of separation by 0.07 eV on average (8% of the mean size, and at most 0.18 eV). Harder searches on other potentials found a form over 0.05 eV lower, in the bulk or at the interface, in none of 20 random cases, and on the faces in 4 of 20. None of those tests had a compound wire or SiO2. The perfect crystal's energy, from which a segregation energy counts, is corrected to a cell of 324 sites, by r²SCAN's change there, in every method. Too few measurements could be compared to pass or fail our segregation energies at interfaces. Against the only one, a loosely measured enthalpy at Al's interface with Al₂O₃, r²SCAN bound the guest too weakly, by 57% of the measured size."}], "members": [{"member": "Mg in place of Co", "note": "In RPBE+D4, at the interface, the program questioned a state or an energy (dispersion_reference_change).", "r²SCAN+rVV10": -3.05, "rev-vdW-DF2": -2.76, "RPBE+D4": -3.34}, {"member": "Al in place of Co", "r²SCAN+rVV10": -1.65, "rev-vdW-DF2": -1.56, "RPBE+D4": -1.81}, {"member": "Si in place of Co", "r²SCAN+rVV10": -1.33, "rev-vdW-DF2": -1.26, "RPBE+D4": -1.4}, {"member": "P in place of Co", "r²SCAN+rVV10": -1.39, "rev-vdW-DF2": -1.31, "RPBE+D4": -1.43}, {"member": "S in place of Co", "r²SCAN+rVV10": -1.7, "rev-vdW-DF2": -1.6, "RPBE+D4": -2.0}, {"member": "Cl in place of Co", "r²SCAN+rVV10": -2.95, "rev-vdW-DF2": -2.73, "RPBE+D4": -3.4}, {"member": "Ti in place of Co", "note": "A form at the interface that relaxed about 1.0 eV lower isn't counted, since in it the host slid or rebuilt.", "r²SCAN+rVV10": -0.25, "rev-vdW-DF2": -0.09, "RPBE+D4": -0.75}, {"member": "Mn in place of Co", "r²SCAN+rVV10": -0.45, "rev-vdW-DF2": -0.12, "RPBE+D4": -0.34}, {"member": "Mo in place of Co", "note": "A form at the interface that relaxed about 0.6 eV lower isn't counted, since in it the host slid or rebuilt.", "r²SCAN+rVV10": -0.68, "rev-vdW-DF2": -0.53, "RPBE+D4": -1.12}, {"member": "Ru in place of Co", "r²SCAN+rVV10": -0.5, "rev-vdW-DF2": -0.41, "RPBE+D4": -0.58}, {"member": "Sn in place of Co", "r²SCAN+rVV10": -2.73, "rev-vdW-DF2": -2.59, "RPBE+D4": -3.1}, {"member": "Ta in place of Co", "note": "A form at the interface that relaxed about 1.0 eV lower isn't counted, since in it the host slid or rebuilt.", "r²SCAN+rVV10": -0.72, "rev-vdW-DF2": -0.61, "RPBE+D4": -1.5}, {"member": "W in place of Co", "r²SCAN+rVV10": -0.7, "rev-vdW-DF2": -0.63, "RPBE+D4": -1.16}], "agreement": {"margin": 0.05, "all methods": {"on_each_member's_sign": {"agree": 13, "disagree": 0}, "on_each_pair's_order": {"agree": 67, "disagree": 5, "too_close_to_tell": 6}}, "rev-vdW-DF2 against r²SCAN+rVV10": {"on_each_member's_sign": {"agree": 13, "disagree": 0}, "on_each_pair's_order": {"agree": 70, "disagree": 0, "too_close_to_tell": 8}, "mean_difference": 0.146, "mean_absolute_difference_as_percent_of_the_mean_size": 10.5, "mean_absolute_difference_in_changes_between_members_as_percent_of_their_mean_size": 8.2}, "RPBE+D4 against r²SCAN+rVV10": {"on_each_member's_sign": {"agree": 13, "disagree": 0}, "on_each_pair's_order": {"agree": 67, "disagree": 5, "too_close_to_tell": 6}, "mean_difference": -0.295, "mean_absolute_difference_as_percent_of_the_mean_size": 22.4, "mean_absolute_difference_in_changes_between_members_as_percent_of_their_mean_size": 25.0}}}, {"quantity": "change in the ideal work of separation, in eV for each guest, when the interface is parted into two free faces, with the guest on the face of the wire", "methods_and_checks": ["r²SCAN+rVV10 relaxations, from a learned potential's search, with the other methods as single points on those structures, scaled to their own lattices. They're at 0 K, with one guest in a small periodic cell. A guest is kept to its named sort of site, in the bulk too, though it may prefer another. In our tests on 6 cases at interfaces, twice the area moved the lowest segregation energy by 0.04 eV on average (8% of the mean size, and at most 0.11 eV), and the change in the work of separation by 0.07 eV on average (8% of the mean size, and at most 0.18 eV). Harder searches on other potentials found a form over 0.05 eV lower, in the bulk or at the interface, in none of 20 random cases, and on the faces in 4 of 20. None of those tests had a compound wire or SiO2. This sort missed its lab check, of the sign of a guest's effect on adhesion. With the guest in the lowest form that counted on either face, r²SCAN (in some cases r²SCAN+rVV10) had the right sign in 12 of 13 cases where it lowers a measured adhesion, and in 6 of 11 where it raises one (3 of 11 before we found values on oxides' faces unsound, and stopped counting them). With the guest kept on the wire's face those were 9 of 13 and 9 of 11. Most of the measurements are loose, and a bare face can be far more reactive than a real one."], "members": [{"member": "Mg in place of Co", "note": "In RPBE+D4, at the interface, the program questioned a state or an energy (dispersion_reference_change).", "r²SCAN+rVV10": 0.21, "rev-vdW-DF2": 0.18, "RPBE+D4": 0.07}, {"member": "Al in place of Co", "r²SCAN+rVV10": -0.04, "rev-vdW-DF2": 0.0, "RPBE+D4": 0.08}, {"member": "Si in place of Co", "r²SCAN+rVV10": -0.01, "rev-vdW-DF2": 0.03, "RPBE+D4": 0.06}, {"member": "P in place of Co", "r²SCAN+rVV10": 0.02, "rev-vdW-DF2": 0.04, "RPBE+D4": 0.09}, {"member": "S in place of Co", "r²SCAN+rVV10": -0.45, "rev-vdW-DF2": -0.38, "RPBE+D4": -0.39}, {"member": "Cl in place of Co", "r²SCAN+rVV10": -0.84, "rev-vdW-DF2": -0.71, "RPBE+D4": -0.64}, {"member": "Ti in place of Co", "note": "A form at the interface that relaxed about 1.0 eV lower isn't counted, since in it the host slid or rebuilt.", "r²SCAN+rVV10": -0.04, "rev-vdW-DF2": -0.13, "RPBE+D4": 0.09}, {"member": "Mn in place of Co", "r²SCAN+rVV10": -0.01, "rev-vdW-DF2": 0.01, "RPBE+D4": 0.05}, {"member": "Mo in place of Co", "note": "A form at the interface that relaxed about 0.6 eV lower isn't counted, since in it the host slid or rebuilt.", "r²SCAN+rVV10": -0.03, "rev-vdW-DF2": -0.01, "RPBE+D4": 0.06}, {"member": "Ru in place of Co", "r²SCAN+rVV10": 0.0, "rev-vdW-DF2": 0.0, "RPBE+D4": 0.03}, {"member": "Sn in place of Co", "r²SCAN+rVV10": -0.32, "rev-vdW-DF2": -0.37, "RPBE+D4": -0.39}, {"member": "Ta in place of Co", "note": "A form at the interface that relaxed about 1.0 eV lower isn't counted, since in it the host slid or rebuilt.", "r²SCAN+rVV10": -0.03, "rev-vdW-DF2": -0.01, "RPBE+D4": 0.08}, {"member": "W in place of Co", "r²SCAN+rVV10": -0.01, "rev-vdW-DF2": 0.0, "RPBE+D4": 0.15}], "agreement": {"margin": 0.05, "all methods": {"on_each_member's_sign": {"agree": 4, "disagree": 1, "too_close_to_tell": 8}, "on_each_pair's_order": {"agree": 32, "disagree": 2, "too_close_to_tell": 44}}, "rev-vdW-DF2 against r²SCAN+rVV10": {"on_each_member's_sign": {"agree": 4, "disagree": 0, "too_close_to_tell": 9}, "on_each_pair's_order": {"agree": 42, "disagree": 0, "too_close_to_tell": 36}, "mean_difference": 0.0154, "mean_absolute_difference_as_percent_of_the_mean_size": 26.9, "mean_absolute_difference_in_changes_between_members_as_percent_of_their_mean_size": 23.2}, "RPBE+D4 against r²SCAN+rVV10": {"on_each_member's_sign": {"agree": 4, "disagree": 0, "too_close_to_tell": 9}, "on_each_pair's_order": {"agree": 32, "disagree": 1, "too_close_to_tell": 45}, "mean_difference": 0.0685, "mean_absolute_difference_as_percent_of_the_mean_size": 65.2, "mean_absolute_difference_in_changes_between_members_as_percent_of_their_mean_size": 38.5}}}, {"quantity": "change in the ideal work of separation, in eV for each guest, when the interface is parted into two free faces, with the guest on the face of the other material", "methods_and_checks": ["r²SCAN+rVV10 relaxations, from a learned potential's search, with the other methods as single points on those structures, scaled to their own lattices. They're at 0 K, with one guest in a small periodic cell. A guest is kept to its named sort of site, in the bulk too, though it may prefer another. In our tests on 6 cases at interfaces, twice the area moved the lowest segregation energy by 0.04 eV on average (8% of the mean size, and at most 0.11 eV), and the change in the work of separation by 0.07 eV on average (8% of the mean size, and at most 0.18 eV). Harder searches on other potentials found a form over 0.05 eV lower, in the bulk or at the interface, in none of 20 random cases, and on the faces in 4 of 20. None of those tests had a compound wire or SiO2. This sort missed its lab check, of the sign of a guest's effect on adhesion. With the guest in the lowest form that counted on either face, r²SCAN (in some cases r²SCAN+rVV10) had the right sign in 12 of 13 cases where it lowers a measured adhesion, and in 6 of 11 where it raises one (3 of 11 before we found values on oxides' faces unsound, and stopped counting them). With the guest kept on the wire's face those were 9 of 13 and 9 of 11. Most of the measurements are loose, and a bare face can be far more reactive than a real one."], "members": [{"member": "Mg in place of Co", "note": "In RPBE+D4, at the interface, the program questioned a state or an energy (dispersion_reference_change).", "r²SCAN+rVV10": 2.74, "rev-vdW-DF2": 2.11, "RPBE+D4": 2.03}, {"member": "S in place of Co", "r²SCAN+rVV10": 4.04, "rev-vdW-DF2": 3.78, "RPBE+D4": 4.46}, {"member": "Cl in place of Co", "r²SCAN+rVV10": 1.89, "rev-vdW-DF2": 1.82, "RPBE+D4": 1.99}], "agreement": {"margin": 0.05, "all methods": {"on_each_member's_sign": {"agree": 3, "disagree": 0}, "on_each_pair's_order": {"agree": 2, "disagree": 0, "too_close_to_tell": 1}}, "rev-vdW-DF2 against r²SCAN+rVV10": {"on_each_member's_sign": {"agree": 3, "disagree": 0}, "on_each_pair's_order": {"agree": 3, "disagree": 0}, "mean_difference": -0.32, "mean_absolute_difference_as_percent_of_the_mean_size": 11.1, "mean_absolute_difference_in_changes_between_members_as_percent_of_their_mean_size": 26.0}, "RPBE+D4 against r²SCAN+rVV10": {"on_each_member's_sign": {"agree": 3, "disagree": 0}, "on_each_pair's_order": {"agree": 2, "disagree": 0, "too_close_to_tell": 1}, "mean_difference": -0.0633, "mean_absolute_difference_as_percent_of_the_mean_size": 14.2, "mean_absolute_difference_in_changes_between_members_as_percent_of_their_mean_size": 52.6}}}]}